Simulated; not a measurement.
{"series": "Exchange of hydroxide, oxide or water for HF, to give M(IV) with 5 × fluoride, at a net charge of −2", "what_changes": "the element M", "about": "These values are gathered from the members' own records, and the series may have further members that aren't given here. A pair of members is compared in the methods that have both. The methods disagree on it if two put it in opposite orders, each by more than any stated margin, and it's otherwise too close to tell if one is within that margin. Signs are counted likewise. A percentage is null where the mean size is within the margin. Agreement between methods doesn't show that they're right.", "quantities": [{"quantity": "log₁₀ K of exchange, with 12 outer waters", "methods_and_checks": ["Single points in def2-TZVPD and SMD water, with any CCSD(T) in a local approximation (DLPNO) and near its basis limit, on B3LYP-D4's structures and vibrations of the lowest forms that a learned potential proposed, at 25 °C. Any CCSD(T) has ωB97M-V's outer waters. All methods share their arrangements, which scatter by about 6 kJ/mol a solute, so small differences between members may be chance. We found too few measured constants of this sort to check it. As a rough guide, this is the check of our binding constants. Against 553 binding constants that were measured, or follow from measured constants, ωB97M-V's values with 12 outer waters were 2.5 powers of ten off on average (50% of their mean size), with a mean error of +1.8.", {"for": ["Ti"], "about": "The local approximation can err more for a metal's oxo ions than for other species. On seven such reactions it was within 0.04 eV of canonical CCSD(T) for four, and off by 1.0, 2.2 and 2.3 powers of ten for the rest, the last being for HMnO₄'s pKa with no outer waters, which it puts at −2.0 against the canonical −4.3 (about 50% off)."}], "members": [{"member": "Si", "note": "[SiF₄(OH)₂]²⁻ + HF ⇌ [SiF₅(OH)]²⁻ + H₂O.", "ωB97M-V": 9.3, "PBE0-D3(BJ)": 7.3, "r²SCAN-D4": 7.8, "CCSD(T)": 9.4}, {"member": "Ti", "note": "[TiOF₄]²⁻ + HF ⇌ [TiF₅(OH)]²⁻.", "ωB97M-V": 6.9, "PBE0-D3(BJ)": 4.6, "r²SCAN-D4": 5.8, "CCSD(T)": 2.4}, {"member": "Ge", "note": "[GeF₄(OH)₂]²⁻ + HF ⇌ [GeF₅(OH)]²⁻ + H₂O.", "ωB97M-V": 6.0, "PBE0-D3(BJ)": 5.2, "r²SCAN-D4": 5.0, "CCSD(T)": 5.6}, {"member": "Sn", "note": "[SnF₄(OH)₂]²⁻ + HF ⇌ [SnF₅(OH)]²⁻ + H₂O.", "ωB97M-V": 5.4, "PBE0-D3(BJ)": 4.6, "r²SCAN-D4": 3.8, "CCSD(T)": 5.2}, {"member": "Hf", "note": "[HfF₄(OH)₂]²⁻ + HF ⇌ [HfF₅(OH)]²⁻ + H₂O.", "ωB97M-V": 7.5, "PBE0-D3(BJ)": 6.6, "r²SCAN-D4": 6.2, "CCSD(T)": 7.6}], "agreement": {"margin": 0.5, "all methods": {"on_each_member's_sign": {"agree": 5, "disagree": 0}, "on_each_pair's_order": {"agree": 6, "disagree": 2, "too_close_to_tell": 2}}, "PBE0-D3(BJ) against ωB97M-V": {"on_each_member's_sign": {"agree": 5, "disagree": 0}, "on_each_pair's_order": {"agree": 8, "disagree": 1, "too_close_to_tell": 1}, "mean_difference": -1.36, "mean_absolute_difference_as_percent_of_the_mean_size": 19.4, "mean_absolute_difference_in_changes_between_members_as_percent_of_their_mean_size": 45.2}, "r²SCAN-D4 against ωB97M-V": {"on_each_member's_sign": {"agree": 5, "disagree": 0}, "on_each_pair's_order": {"agree": 9, "disagree": 0, "too_close_to_tell": 1}, "mean_difference": -1.3, "mean_absolute_difference_as_percent_of_the_mean_size": 18.5, "mean_absolute_difference_in_changes_between_members_as_percent_of_their_mean_size": 17.2}, "CCSD(T) against ωB97M-V": {"on_each_member's_sign": {"agree": 5, "disagree": 0}, "on_each_pair's_order": {"agree": 7, "disagree": 2, "too_close_to_tell": 1}, "mean_difference": -0.98, "mean_absolute_difference_as_percent_of_the_mean_size": 15.1, "mean_absolute_difference_in_changes_between_members_as_percent_of_their_mean_size": 104.3}}}, {"quantity": "log₁₀ K of exchange, with no outer waters", "methods_and_checks": ["Single points in def2-TZVPD and SMD water, with any CCSD(T) in a local approximation (DLPNO) and near its basis limit, on B3LYP-D4's structures and vibrations of the lowest forms that a learned potential proposed, at 25 °C. Each species' form was chosen by ωB97M-V, allowing for outer waters, and so needn't be its lowest without them, or in another method. We found too few measured constants of this sort to check it. As a rough guide, this is the check of our binding constants. Against 553 binding constants that were measured, or follow from measured constants, ωB97M-V's values with no outer waters were 9.3 powers of ten off on average (185% of their mean size), with a mean error of +9.3.", {"for": ["Ti"], "about": "The local approximation can err more for a metal's oxo ions than for other species. On seven such reactions it was within 0.04 eV of canonical CCSD(T) for four, and off by 1.0, 2.2 and 2.3 powers of ten for the rest, the last being for HMnO₄'s pKa with no outer waters, which it puts at −2.0 against the canonical −4.3 (about 50% off)."}], "members": [{"member": "Si", "note": "[SiF₄(OH)₂]²⁻ + HF ⇌ [SiF₅(OH)]²⁻ + H₂O.", "ωB97M-V": 11.8, "PBE0-D3(BJ)": 11.7, "r²SCAN-D4": 12.2, "LC-ωPBE-D3(BJ)": 11.8, "CCSD(T)": 11.9}, {"member": "Ti", "note": "[TiOF₄]²⁻ + HF ⇌ [TiF₅(OH)]²⁻.", "ωB97M-V": 9.1, "PBE0-D3(BJ)": 8.2, "r²SCAN-D4": 10.5, "LC-ωPBE-D3(BJ)": 7.9, "CCSD(T)": 4.6}, {"member": "Ge", "note": "[GeF₄(OH)₂]²⁻ + HF ⇌ [GeF₅(OH)]²⁻ + H₂O.", "ωB97M-V": 9.4, "PBE0-D3(BJ)": 9.4, "r²SCAN-D4": 9.8, "LC-ωPBE-D3(BJ)": 9.7, "CCSD(T)": 9.1}, {"member": "Sn", "note": "[SnF₄(OH)₂]²⁻ + HF ⇌ [SnF₅(OH)]²⁻ + H₂O.", "ωB97M-V": 8.8, "PBE0-D3(BJ)": 8.7, "r²SCAN-D4": 9.2, "LC-ωPBE-D3(BJ)": 9.2, "CCSD(T)": 8.6}, {"member": "Hf", "note": "[HfF₄(OH)₂]²⁻ + HF ⇌ [HfF₅(OH)]²⁻ + H₂O.", "ωB97M-V": 11.6, "PBE0-D3(BJ)": 11.6, "r²SCAN-D4": 12.1, "LC-ωPBE-D3(BJ)": 12.1, "CCSD(T)": 11.7}], "agreement": {"margin": 0.5, "all methods": {"on_each_member's_sign": {"agree": 5, "disagree": 0}, "on_each_pair's_order": {"agree": 6, "disagree": 2, "too_close_to_tell": 2}}, "PBE0-D3(BJ) against ωB97M-V": {"on_each_member's_sign": {"agree": 5, "disagree": 0}, "on_each_pair's_order": {"agree": 7, "disagree": 0, "too_close_to_tell": 3}, "mean_difference": -0.22, "mean_absolute_difference_as_percent_of_the_mean_size": 2.2, "mean_absolute_difference_in_changes_between_members_as_percent_of_their_mean_size": 22.4}, "r²SCAN-D4 against ωB97M-V": {"on_each_member's_sign": {"agree": 5, "disagree": 0}, "on_each_pair's_order": {"agree": 7, "disagree": 0, "too_close_to_tell": 3}, "mean_difference": 0.62, "mean_absolute_difference_as_percent_of_the_mean_size": 6.1, "mean_absolute_difference_in_changes_between_members_as_percent_of_their_mean_size": 24.7}, "LC-ωPBE-D3(BJ) against ωB97M-V": {"on_each_member's_sign": {"agree": 5, "disagree": 0}, "on_each_pair's_order": {"agree": 6, "disagree": 0, "too_close_to_tell": 4}, "mean_difference": 0.0, "mean_absolute_difference_as_percent_of_the_mean_size": 4.7, "mean_absolute_difference_in_changes_between_members_as_percent_of_their_mean_size": 44.7}, "CCSD(T) against ωB97M-V": {"on_each_member's_sign": {"agree": 5, "disagree": 0}, "on_each_pair's_order": {"agree": 6, "disagree": 0, "too_close_to_tell": 4}, "mean_difference": -0.96, "mean_absolute_difference_as_percent_of_the_mean_size": 10.3, "mean_absolute_difference_in_changes_between_members_as_percent_of_their_mean_size": 112.9}}}, {"quantity": "the product's shortest bond from the centre to that ligand, in Å", "methods_and_checks": ["B3LYP-D4 in C-PCM water, with no outer waters. Each species' form was chosen by ωB97M-V, allowing for outer waters, and so needn't be its lowest without them, or in another method."], "members": [{"member": "Si", "note": "In [SiF₅(OH)]²⁻.", "B3LYP-D4": 1.714}, {"member": "Ti", "note": "In [TiF₅(OH)]²⁻.", "B3LYP-D4": 1.882}, {"member": "Ge", "note": "In [GeF₅(OH)]²⁻.", "B3LYP-D4": 1.842}, {"member": "Sn", "note": "In [SnF₅(OH)]²⁻.", "B3LYP-D4": 2.016}, {"member": "Hf", "note": "In [HfF₅(OH)]²⁻.", "B3LYP-D4": 2.034}]}]}